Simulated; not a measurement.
{"property": "binding of a point defect to a dislocation", "host": "AlSb", "host_structure": "zinc-blende", "dislocation": "30° Shockley partial", "burgers_vector": "1/6⟨112⟩, 2.52 Å long", "line": "⟨110⟩", "glide_plane": "{111}", "core": "Sb core", "form": "glide set, with its core atoms paired along the line", "defect": "Si in place of Al", "series": ["Substitutes for Al, and its vacancy, at the 30° Shockley partial (Sb core) in AlSb, by defect", "Si in place of Al at the dislocations of AlSb, by dislocation"], "definition": "The defect's energy in the perfect crystal less that at its best place found at the core, each over the same cell without it, so that a positive value means attraction. The defect is defined by the atoms added and removed, and may take any shape. The main value has the Fermi level at the middle of each method's own gap, and on each side the charge that HSE06 makes stable there, among those found. The cores' own bands keep their filling.", "cell": "A periodic cell of 576 atoms, 17.5 Å long along the line, has two straight dislocations of opposite sign, joined by a ribbon of intrinsic stacking fault. Each lies 21 Å from the nearest other, and the cell was strained to cancel its mean stress, except along the line. The two cores are chemically unlike, and can carry opposite charges, which shifts each one's electrostatic potential. One dislocation takes the defect.", "method": "Plane-wave PAW DFT in our DFT code, at 0 K, with no vibrations or spin–orbit coupling. Every run has a cutoff of 330 eV (the middle of its fade, and below the program's default for many elements), with our DFT code's larger frozen core for Sb, and Gaussian smearing of 0.01 eV. r²SCAN relaxed the structures, at its own lattice. The values in HSE06 and a dielectric-dependent r²SCAN hybrid (9.7% exact exchange, which is 1/ε∞ in r²SCAN) are single points on those. Each supercell's energy follows our DFT code's search for lower electronic states, magnetic ones included. The reference is a perfect supercell of 576 atoms with the same length along the line. Forces are under 0.02 eV/Å, at the k-point (¼, ¼, ¼). Charged cells have Kumagai and Oba's correction, with r²SCAN's static permittivity (a mean of 11.6), and the two cells are aligned by the potential at the atoms farthest from the cores. A charge counts only where our own test finds its carriers bound to the defect, and not spread through the cell or along a core. A carrier that only a hybrid's own relaxation would trap is missed.", "search": "At the core the learned potential PET-MAD made 68 relaxations, from unlike sites and from random leaps. At each charge of the main search another learned potential relaxed 48 starts. DFT relaxed 31 structures: the lowest of those and some sites picked for their strain or bonding, and at other charges its own lowest and some with a bond opened. The perfect crystal was searched likewise, with 9 in DFT.", "known_errors": "This kind of calculation missed its small check against measurements. In Si, r²SCAN binds neutral O 44% and neutral B 90% more strongly than measured, and neutral Au 53% more weakly, though measurements average over sites. A weaker check of sites, mostly against images of nitride alloys, passed with 9 of 10: in eight cases in GaN, AlN and diamond (four from one experiment) r²SCAN puts the solute on the observed side of the core, as its size alone would, and in GaN it picks the dislocation that gathers more Al, but not the one that gathers more Mg. Binding energies in other hosts, and the charge levels, are unchecked. In 15 repeats, a cell with 1.8 times the atoms changed r²SCAN's binding by 0.025 eV (3%) on average, and by up to 0.08 eV (20%) for a charged dopant in GaAs. In 5, a longer line changed it by 0.016 eV (1%) on average. In 29 random cases, two searches from different seeds, one twice as wide and neither with exchanges of atoms, gave main values within 0.05 eV in 25. For a vacancy and an interstitial in SiC they differed by 0.6 and 0.7 eV (19 and 66%). In 6 cases the energy at some charge differed by over 0.1 eV, so the other charges and the levels are less sure. On 67 bindings in 14 semiconductors, r²SCAN in VASP differed by 0.024 eV (2%) on average, and at most by 0.18 eV (43%), for Cu in InP. That leaves out five in which VASP ended in another spin state, and those in which it gave no value. In 58 tests of r²SCAN, PBEsol and RPBE on small cells, these settings gave forces within 0.5% of those at 600 eV with the default cores.", "doubts": ["A charged defect's binding here includes the electrostatic potential of a charged line, which depends on the distance to the other core, and in a real crystal on its screening.", "Some of these results are doubtful; see the notes after them."], "charge": {"at_the_core": -1, "in_the_perfect_crystal": 1}, "binding_energy_eV": {"r²SCAN": 0.51, "HSE06": 0.33, "dielectric-dependent r²SCAN hybrid": 0.46}, "agreement": "All find attraction. They span 0.18 eV, or 42% of their mean size.", "by_charge": {"+1": {"r²SCAN at the core": "4 Sb at 2.58–2.62 Å, 0.0 μB", "r²SCAN in the perfect crystal": "4 Sb at 2.63 Å, 0.0 μB", "binding_eV": {"r²SCAN": 0.06, "HSE06": 0.06}}, "0": {"r²SCAN at the core": "4 Sb at 2.57–2.66 Å, 1.0 μB", "r²SCAN in the perfect crystal": "4 Sb at 2.68–2.69 Å, 1.0 μB", "binding_eV": {"r²SCAN": 0.56}}, "−1": {"r²SCAN at the core": "4 Sb at 2.56–2.64 Å, 0.0 μB", "r²SCAN in the perfect crystal": "3 Sb + 3 Al at 2.64–3.14 Å, 0.0 μB", "binding_eV": {"r²SCAN": 1.61, "HSE06": 1.53}}, "−2": {"r²SCAN at the core": "4 Sb at 2.68–2.71 Å, 1.0 μB, but not stable while the clean core is neutral, so the core itself may hold these carriers", "r²SCAN in the perfect crystal": "not calculated"}, "−3": {"r²SCAN at the core": "4 Sb at 2.59–2.69 Å, 0.0 μB, but not stable while the clean core is neutral, so the core itself may hold these carriers", "r²SCAN in the perfect crystal": "leaves electrons in a band"}}, "charge_levels": {"about": "Transitions between the charges that count, in eV above the perfect crystal's valence edge, so with no shallow, hydrogen-like ones. HSE06 has only the charges that r²SCAN makes stable in or near its gap, at the core or in the crystal. The core's are given only within the window in which the clean core stays neutral, as judged by the clean array's bands and by opening a bond to trap two carriers.", "r²SCAN": {"crystal's_gap": 1.52, "in_the_perfect_crystal": {"+1/0": 1.23, "0/−1": 1.39}, "window": [0.14, 0.78], "at_the_core": {"+1/−1": 0.53}, "binding_eV_with_the_Fermi_level_at_the_window's_ends": [0.06, 0.55]}, "HSE06": {"crystal's_gap": 1.79, "in_the_perfect_crystal": {"+1/0": 1.47, "0/−1": 1.53}, "window": [0.14, 1.01], "at_the_core": {"+1/−1": 0.76}, "binding_eV_with_the_Fermi_level_at_the_window's_ends": [0.06, 0.56]}}, "by_place": {"about": "r²SCAN's binding at each unlike place that it relaxed, with the charge +1 there and in the perfect crystal. It leaves out 1 where the defect didn't hold that charge or the other dislocation changed, which may be lower.", "columns": ["x from the core's middle (Å)", "y", "the clean site's volume (% over the crystal's)", "nearest atoms", "binding (eV)"], "rows": [[1.2, -7.3, -2.6, "4 Sb at 2.58–2.62 Å", 0.06], [-9.6, 10.8, 0.1, "4 Sb at 2.63 Å", 0.01, "between the dislocations"], [6.0, 0.0, -1.4, "4 Sb at 2.58–2.64 Å", 0.0], [-0.2, -3.7, -0.3, "4 Sb at 2.58–2.66 Å", -0.06], [2.3, 0.0, -0.9, "4 Sb at 2.59–2.66 Å", -0.1], [-2.5, 0.0, -0.3, "4 Sb at 2.59–2.67 Å", -0.1], [2.1, 0.0, 7.0, "4 Sb at 2.64–2.68 Å", -0.31]]}, "structures_in_r²SCAN": {"about": "Of the main states. Atoms are given in Å from the guest, with z along the line, and at the core y normal to {111}. The crystal's nearest neighbours are 2.68 Å apart. A Löwdin charge depends on its basis, and suits only a comparison of the two places.", "clean_core": {"period_ang": 8.74, "in_8.74_ang_of_line": {"rings_of_3_4_5_or_7_atoms": {"5": 3}, "atoms_without_their_four_usual_neighbours": {"Sb bonded to 3 Al and 1 Sb": 2}}, "shortest_and_longest_bonds_ang": {"Al–Sb": [2.63, 2.77], "Sb–Sb": [2.93, 2.93]}, "least_and_greatest_bond_angle_deg": [92, 124]}, "at_the_core": {"ang_from_the_core's_middle": 3.6, "side": "the extra half-plane's (compressed)", "clean_site's_Voronoi_volume_percent_over_the_crystal's": -0.3, "clean_site's_neighbours": {"Sb": 4}, "electron's_potential_energy_at_the_clean_site_over_the_far_atoms'_eV": -0.1, "nearest_atoms": "4 Sb at 2.56–2.64 Å", "ang_off_its_site": 0.19, "host_atoms_that_moved_over_0.3_bonds": 2, "Lowdin_charge_e": 0.06, "moment_added_to_the_cell_muB": 0.0, "charge_correction_eV": 0.06, "atoms": ["Si 0.00 0.00 0.00", "Sb -0.10 2.45 -0.72", "Sb -2.45 -0.89 0.24", "Sb 1.17 -0.81 2.20", "Sb 1.22 -0.94 -2.14", "Al -3.69 0.08 -1.91", "Al 3.69 0.06 1.98", "Al -2.20 3.56 0.47", "Al 2.29 3.54 -0.40", "Al 1.23 -3.51 2.20", "Al -2.49 -3.57 0.18", "Al 0.00 -0.09 -4.38", "Al 1.26 -3.61 -2.16", "Al 3.72 0.05 -2.36", "Al -3.66 0.05 2.50", "Al -0.03 0.09 4.52", "Sb 3.51 2.72 1.86"]}, "in_the_perfect_crystal": {"nearest_atoms": "4 Sb at 2.63 Å", "ang_off_its_site": 0.0, "host_atoms_that_moved_over_0.3_bonds": 0, "Lowdin_charge_e": 0.06, "moment_added_to_the_cell_muB": 0.0, "charge_correction_eV": 0.06, "atoms": ["Si 0.00 0.00 0.00", "Sb -2.48 -0.88 0.00", "Sb 0.00 2.63 0.00", "Sb 1.24 -0.88 2.15", "Sb 1.24 -0.88 -2.15", "Al -1.28 3.55 -2.21", "Al -1.28 3.55 2.21", "Al -3.77 0.02 2.21", "Al -3.77 0.02 -2.21", "Al 1.25 -3.59 2.16", "Al 3.80 0.02 2.16", "Al 3.80 0.02 -2.16", "Al 1.25 -3.59 -2.16", "Al 2.55 3.55 0.00", "Al -2.50 -3.59 0.00", "Al -0.03 0.02 4.37", "Al -0.03 0.02 -4.37"]}}, "notes_on_the_results": {"doubts": ["Atoms over two bonds from the defect moved by up to 1.6 Å, so the core has shifted or been rebuilt, and the value holds for one defect in each 17 Å of line."]}, "run_times": ["r²SCAN relaxation of the host alone in the dipole's cell, with a search for lower electronic states, in our DFT code (576 atoms): 37 s on one H100.", "a search of a defect's sites and shapes, with the learned potential PET-MAD, 2 runs (576 atoms): 215 to 238 s each on 16 vCPUs (AMD EPYC).", "r²SCAN relaxation of the defect in the dipole's cell, with a search for lower electronic states, in our DFT code, 31 runs (576 atoms): 34 to 272 s each on one H100.", "relaxations with a learned potential, and not DFT, 9 runs (576 atoms): 2 to 16 s each on one shared H100.", "r²SCAN relaxation of the host after the guest has left, in the dipole's cell, with a search for lower electronic states, in our DFT code, 6 runs (576 atoms): 40 to 53 s each on one H100.", "HSE06 single point of the defect in the dipole's cell, with a search for lower electronic states, in our DFT code, 3 runs (576 atoms): 63 to 68 s each on one H100.", "HSE06 single point of the host alone in the dipole's cell, with a search for lower electronic states, in our DFT code (576 atoms): 66 s on one H100.", "r²SCAN relaxation of carriers that the clean core traps, in the dipole's cell, with a search for lower electronic states, in our DFT code, 2 runs (576 atoms): 40 to 42 s each on one H100.", "HSE06 single point of carriers that the clean core traps, in the dipole's cell, with a search for lower electronic states, in our DFT code (576 atoms): 70 s on one H100.", "dielectric-dependent r²SCAN hybrid single point of the defect in the dipole's cell, with a search for lower electronic states, in our DFT code (576 atoms): 92 s on one H100.", "dielectric-dependent r²SCAN hybrid single point of the host alone in the dipole's cell, with a search for lower electronic states, in our DFT code (576 atoms): 89 s on one H100.", "r²SCAN relaxation of the host alone in the perfect supercell, with a search for lower electronic states, in our DFT code (576 atoms): 31 s on one H100.", "r²SCAN relaxation of the defect in the perfect supercell, with a search for lower electronic states, in our DFT code, 9 runs (576 atoms): 35 to 107 s each on one H100.", "HSE06 single point of the defect in the perfect supercell, with a search for lower electronic states, in our DFT code, 3 runs (576 atoms): 64 to 67 s each on one H100.", "HSE06 single point of the host alone in the perfect supercell, with a search for lower electronic states, in our DFT code (576 atoms): 67 s on one H100.", "dielectric-dependent r²SCAN hybrid single point of the defect in the perfect supercell, with a search for lower electronic states, in our DFT code (576 atoms): 93 s on one H100.", "dielectric-dependent r²SCAN hybrid single point of the host alone in the perfect supercell, with a search for lower electronic states, in our DFT code (576 atoms): 93 s on one H100."]}